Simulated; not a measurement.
{"formula": "C16H14NPS2", "space_group": "Pc", "property": "refractive index and optical absorption", "method": {"name": "r²SCAN+rVV10 by independent particles, moved to HSE06's gap, without excitons, local fields, phonons or spin–orbit coupling", "program": "dft", "known_error": "In our tests on three crystals of molecules or rare-gas atoms the refractive index was 6 to 9% too high, partly because their relaxed cells are denser than the measured ones."}, "notes": ["Local fields, which are strong in a molecule or a molecular ion, would lower the index most along its bonds, and can halve the birefringence.", "The onsets rest on HSE06's gap, which is too narrow in such crystals, and leave out excitons, which lower a real edge and so take back much of that error, or reverse it. In our two tests, that gap lay 0.3 and 0.4 eV above the measured edge of absorption.", "Coordinates of k are in the reciprocal axes of the conventional cell.", "The remaining notes are on the crystal's structure and ground state.", "In a crystal of molecules, the gap in r²SCAN+rVV10 was typically 35 to 45% narrower than by G₀W₀ in our tests."], "structure": {"cell": {"a": 8.684, "b": 9.541, "c": 9.219, "beta": 106.22}, "sites": [["C", "2a", 0, 0.0102, 0], ["C", "2a", 0.0128, 0.3729, 0.4208], ["C", "2a", 0.0572, 0.2947, 0.3118], ["C", "2a", 0.1066, 0.1159, 0.0482], ["C", "2a", 0.1136, 0.3815, 0.5671], ["C", "2a", 0.2032, 0.2228, 0.3487], ["C", "2a", 0.2586, 0.3096, 0.6051], ["C", "2a", 0.3024, 0.2294, 0.4971], ["C", "2a", 0.4102, 0.2325, 0.1572], ["C", "2a", 0.4574, 0.1955, 0.0289], ["C", "2a", 0.4767, 0.3518, 0.2387], ["C", "2a", 0.5683, 0.2763, 0.983], ["C", "2a", 0.5876, 0.4324, 0.192], ["C", "2a", 0.6343, 0.395, 0.0649], ["C", "2a", 0.7526, 0.0578, 0.3005], ["C", "2a", 0.8877, 0.1694, 0.8104], ["H", "2a", 0.0014, 0.0917, 0.5519], ["H", "2a", 0.0787, 0.4432, 0.6515], ["H", "2a", 0.337, 0.3146, 0.7193], ["H", "2a", 0.4153, 0.1724, 0.5287], ["H", "2a", 0.4064, 0.1034, 0.9635], ["H", "2a", 0.4412, 0.3835, 0.3376], ["H", "2a", 0.6028, 0.2468, 0.8826], ["H", "2a", 0.636, 0.4731, 0.7531], ["H", "2a", 0.6369, 0.0111, 0.2966], ["H", "2a", 0.7207, 0.4595, 0.0302], ["H", "2a", 0.7552, 0.079, 0.1851], ["H", "2a", 0.7699, 0.1537, 0.3666], ["H", "2a", 0.8985, 0.4271, 0.3906], ["H", "2a", 0.9768, 0.2894, 0.1984], ["P", "2a", 0.2728, 0.1141, 0.2166], ["N", "2a", 0.8802, 0.0397, 0.8711], ["S", "2a", 0.054, 0.2561, 0.9224], ["S", "2a", 0.7586, 0.2335, 0.6557]], "relaxed_in": "r²SCAN+rVV10", "starting_structure": "a measured one from the Crystallography Open Database"}, "values": {"refractive_index_at_long_wavelengths": 1.89, "electronic_permittivity": 3.59, "refractive_index_at_589_nm": 1.97, "refractive_index_at_589_nm_by_polarisation": {"along b": 1.88, "at 27° from a": 1.91, "at 43° from c": 2.11}, "birefringence_at_long_wavelengths": 0.179, "birefringence_at_589_nm": 0.231, "abbe_number": 15, "onset_of_direct_absorption_at_1_per_μm_eV": 3.8, "onset_above_band_gap_eV": 0.04, "onset_of_direct_absorption_at_10_per_μm_eV": 3.8, "direct_absorption_at_589_nm_per_μm": 0, "efficiency_of_an_ideal_solar_cell_0.5_μm_thick_by_direct_absorption_percent": 0.3}, "ground_state": {"method": "r²SCAN+rVV10", "program": "dft", "energy_above_hull_meV_per_atom": 213, "magnetic_order": "none"}, "notes_on_the_results": {"notes": ["Every transition is moved up by 0.70 eV, which makes the least direct gap 3.80 eV, as in HSE06. The band gap in HSE06 is 3.76 eV, and without phonons nothing is absorbed between the two.", "The transition across r²SCAN+rVV10's least direct gap, at the zone-boundary point k = (0.5, 0.5, 0), is weak: its Kane energy 2|p|²/m is 0.99 eV, as a mean over polarisations. That is summed over the 2 transitions within about 0.03 eV of the lowest. The first transition at that point whose mean Kane energy is 1 eV or more lies 0.06 eV higher. But absorption is strong just above that gap, so the transition across the least direct gap doesn't describe the edge.", "Up to 11 eV, the mean ε₂, smoothed by 0.1 eV, has peaks of 4.0 at 3.9 eV, 2.8 at 5.1 eV and 5.4 at 5.9 eV."]}, "run_times": {"this_property": ["HSE06 single point with band energies (68 atoms, 8 k-points, bands at 6 k-points): 30 s on 32 vCPUs (Intel Xeon).", "r²SCAN+rVV10 single point with independent-particle optics (68 atoms, 24 k-points, 272 bands, k·p interpolation between the k-points): 1.8 min on 16 vCPUs (Intel Xeon).", "r²SCAN+rVV10 single point with independent-particle optics (68 atoms, 24 k-points, 1 k-point for the optics, 97 empty bands): 26 s on 16 vCPUs (AMD EPYC).", "Together these used 52 vCPU-minutes."]}}